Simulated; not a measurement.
{"film": "Co", "face": "Co(0001)", "precursor": "Co(Me-amd)2", "co_reactants": ["N2O"], "abbreviations": {"HMe-amd": "N,N'-dimethylacetamidine, C4H10N2", "Me-amd": "N,N'-dimethylacetamidinate, C4H9N2"}, "about": "A calculated cycle of thermal atomic layer deposition (ALD), in growth on one face of the film itself, so it says nothing of nucleation on another material. Its values are calculated, and use a measurement only where they say so. The precursor and the process may never have been tried, and volatility wasn't calculated. * marks an adsorbed species, (g) a gas and (s) a solid. Formulas show which atoms are joined, and no multiple bonds.", "caveat": "In rev-vdW-DF2's tests of this slab with Cl, CO and an adatom, a finer k-mesh than the energies' moved an energy of adsorption by up to 0.02 eV (1.2%), a wider cell (where the site was the same) by 0.01 eV (0.7%), and more held layers by 0.02 eV (0.9%), where the percentages are of those energies' mean size. r²SCAN+rVV10 makes the clean slab a stronger magnet than rev-vdW-DF2 does (1.80 μB an atom against 1.67), and can stand apart on it: counted from CH₄ and H₂, it puts a C atom 0.67 eV higher, against at most 0.13 on the pure metals without spin.", "series": ["Thermal ALD on Co(0001) with N2O, in which the metal's precursor changes", "Thermal ALD on Co(0001) from Co(Me-amd)2, in which the co-reactant changes", "Thermal ALD from Co(Me-amd)2 and N2O, in which the film or its face changes"], "conditions": "Co(Me-amd)2 at 10 Pa for 2 s, then N2O at 100 Pa for 10 s, each followed by 5 s in vacuum.", "method": {"slab": "The slab was cut from the crystal at rev-vdW-DF2's lattice (a = 2.478, c = 4.003 Å), and is 6.0 Å thick, with its lowest 50% of atoms held. It's a magnet in rev-vdW-DF2, with up to 1.7 μB on an atom, and the learned potentials that proposed its structures take no spin.", "dft": "Plane-wave PAW DFT in our DFT code. Each adsorbed fragment and each step was calculated alone on a slab about 11 to 14 Å wide. Learned potentials proposed poses and paths, and rev-vdW-DF2 gave the structures and the adsorbates' harmonic vibrations. r²SCAN+rVV10, optB88-vdW and RPBE are single points on those. optB88-vdW is close kin to rev-vdW-DF2, so their agreement shows little. RPBE has no dispersion, and can leave a molecule unbound on those structures, which acts as a false barrier to its landing, so its kinetics means little for bulky precursors.", "network": "The steps were listed by rule: the loss of each ligand, the scissions of small fragments, chosen transfers of H and of ligands, and the ways to volatile products. A step outside that list may be faster. A metal complex or silane that any of our cycles doses is taken only in the pose in which it lands, even where a step makes it on the face. Some have a form that is lower by 0.2 to about 2 eV, so such a step can be far too slow. A larger ligand breaks down only by the one or two routes that a rough search with the learned potential PET-MAD found easiest, and takes H in one order. That choice matters: for one Ru precursor, adding other cycles' carbon fragments cut the growth 7 to 600 times, and the precursor's own deposition thousands of times.", "rates": "Harmonic transition-state theory, on the adsorbates' own modes less a saddle's lowest, with those under 50 cm⁻¹ raised to that, and ideal gases with their full entropy. There's no tunnelling, and equivalent paths count once. Diffusion and a molecule's landing in its adsorbed state are assumed to have no barrier. An atom joins or leaves a solid, with no barrier, as a bare adatom. On a flat face a lone one usually lies well above the solid, so the last ligand may leave more easily at a real step or island. A metal atom can also do so with one of the face's O, as at a kink, and in a further run with one halogen. Either can give etching, which may or may not be real. Where DFT's layers of a compound film's own elements, or of Al or Zn, gather into islands, atoms also pass straight between those and the solids, which can speed etching as well as growth, though a step's values are a lone adatom's. Other atoms first have to leave theirs.", "simulation": "Our own mean-field rate equations, with 15 sites a nm² and nothing fitted to measurements, ran from the clean face for up to 100 cycles. Residues can go on building up for thousands, so even a growth that isn't marked as still changing may later fall, or stop. By-products never return, one with a metal, Si or B but no C or H leaves no faster than its vapour pressure in that functional allows (where it isn't also a reactant, and the calculated solids and 100 Pa of O2 can make it up; RPBE's is often many powers of ten above the others', and can give false etching), and the face keeps its structure. In a cycle, residues stay on top and block the face, and a solid that their chemical potentials favour is only noted. The precursor was also run by itself, on the steps that all its cycles on this face share, and once more with its metal's carbides, nitrides, oxides and phosphides free to grow and one atomic layer of the film within reach. Any carbon of its own can also become graphite, with no barrier, in a third such run, and in no other. In those three its own O, and its N except on a nitride, are crowded as its other fragments are. No other solid has a surface of its own, so the model can miss the growth of an oxide that ends a real window. The cycles ended sooner only where they repeated exactly, or were very slow to integrate. Any others are marked as still changing if their deposit varied by over 5% plus 0.005 atoms a nm² in the last 30, unless they swing. A swing's mean can depend on the time steps. Bare foreign adatoms that are under 1e-20 a site name no solid, unless the face also holds islands of them, or bare carbon chains.", "crowding": "A fragment's binding weakens as in DFT's layers of it, or of one with the same two or more atoms other than H, and steeply beyond the densest, which a small cell can make too sharp for a large ligand. Any other, and NH3, is raised by the layer's spreading pressure times its van der Waals footprint, and if it's volatile by at most its binding. Any attraction in DFT's layers is left out, unless single atoms gather into islands. A gas with a calculated vapour pressure counts as volatile above 1e-4 Pa, a sharp switch that can itself start or stop the growth. Only this cycle's own layers lend their curves, so another cycle on this face may crowd the same fragment differently. A molecule that may lie on top of the layer takes almost no room, so one that evaporates slowly can pile up past a layer. A metal complex's saddle is raised as its reactants are, and any other by the mean of its two sides. There are no hydrogen bonds between unlike species, so NH3 and H2O are hindered too much. In 5678 of our rev-vdW-DF2 calculations of a fragment or a saddle in a layer of another, made after this rule was chosen, the mean rise was 0.52 eV, and 0.80 eV by this rule, whose mean error was 0.50 eV (77% of the rises' mean size). 40% of those layers were of O, CO, Cl or F, and 75% on pure metals. A full layer can jam, since a step's products need their whole size in it, which can give a false lack of growth. Growth can be very sensitive to those sizes: making one residue 7% smaller cut one cycle's a hundredfold, and giving fragments that differ only in H their own sizes, in place of one, moved some onsets by over 200 K, in several functionals alike. The model also assumes that H crowds only H, that bare metal atoms crowd only each other, that a co-reactant's own O, N, halogen, Si, B, Al or Zn species crowd only each other (but for O beside a halide or oxide precursor), and that all the rest crowd each other. In DFT's layers those groups do crowd each other. The assumption stands in for a real layer's defects and for reactions on top of it, so the groups' amounts can add up to more than a real face holds. One further run has a single group. Where a layer was calculated in two cells, and its lone fragment binds more strongly in the wider one than in the narrower, that gain is left out, as is any smaller repulsion."}, "checks_against_measurements": ["This model missed our pass mark against published processes (70% of each outcome right, and temperatures within 50 K, better than guessing their median and 75% in order). So did an earlier version, whose cases guided its changes. It ran at its own doses, on flat faces, and is fitted to no case, but wasn't built blind to any. Growth counted, self-limited or not, at any temperature that the paper tried, unless one foreign solid stayed favoured. The figures are rev-vdW-DF2's. Its new cases are too few for a pass. Of 6 processes that grew the metal, it grew it in 3, but all of those are just old cases with one more dose. In 6 that grew an oxide or a nitride, it grew no metal, but nothing else either. For 7 precursors, its temperatures of decomposition were a mean 219 K from the published ones (42% of the absolute temperature; +162 K with its sign), or 120 K (23%; +40 K) if their carbon can become graphite, against 85 K for guessing their median. Many of the published ones are only upper bounds, and one is disputed. On the old cases, which are no test of the changes, it grew the metal in 19 of the 24 that did (RPBE in 4, and rev-vdW-DF2 in 2 if every adsorbate crowds every other), and wrongly in 3 of the 11 that didn't. It was off by 78 K (16%; +58 K) in 18 lowest reported temperatures of growth, against 47 K for guessing, and by 267 K (50%; +255 K) in 8 of decomposition, or 126 K (24%; +37 K) with graphite, against 86 K. Temperatures outside 50 to 650 °C count as those ends, and without graphite 9 of the 15 precursors didn't decompose below 650 °C. Most of the processes that grew the metal burn the ligands of Ru, Rh or Ir, and none confirms the model's growth from a chloride, or of a silicide or an aluminide.", "The model also missed our pass mark on published processes for Co, Cu, Ni, Pt, W and four nitrides, with no silicide or aluminide among them. They were listed beforehand, but the model was then changed after runs on closely related cycles, and a few weren't calculated. In rev-vdW-DF2 it grew the metal in 13 of 15 that did (7 if every adsorbate crowds every other, and 4 in RPBE), though two of those were only a Cu precursor's own decomposition. The count stayed at 13 until more of nitrogen's steps were added, which made it 14, but that came after these results had been seen, so the gain is no test. It grew the metal in just 2 of 12 more that had been set aside as poorer tests. It grew a conducting nitride in 2 of 10 that did, and only from 450 °C. Of 28 that gave an oxide, another nitride or nothing, it wrongly grew the conductor in 11 (4 with that crowding), and nothing in 14. With O₂ or O₃ as the only co-reactant, all 12 processes of Co, Cu, Ni and W really gave oxides, but it gave the metal in 7. It was off by a mean 122 K (23% of the absolute temperature; +89 K with its sign) in 11 lowest reported temperatures of growth, most of all on the nitrides, against 79 K for guessing their median. In 11 temperatures of decomposition, many only bounds and none on Cu or Ni, it was off by 264 K (51%; +264 K), or 135 K (26%; +84 K) with graphite, against 66 K. Those figures count as 650 °C the 2 that didn't grow below that, and the 7 that didn't decompose (1 with graphite).", "Against the tabulated enthalpies of 26 whole reactions of 12 precursors (halides, carbonyls and RuO₄), for each molecule of precursor, the mean absolute error was 1.57 eV (47% of the mean size) in rev-vdW-DF2, 1.59 (47%) in r²SCAN+rVV10, 1.94 (57%) in optB88-vdW and 1.76 (52%) in RPBE. Every one was too far uphill in every method, so the methods' spread doesn't show this error. VASP repeated three of them in all but RPBE, and was a further 0.05 to 0.36 eV uphill (2% to 13% of the error). In rev-vdW-DF2, 93 differences between them of over 0.3 eV (5.1 on average) were 15% off, and 95% had the right sign. So rev-vdW-DF2 missed our pass mark (0.5 eV and 15%). For 3 that burn two precursors' ligands, the mean absolute error was 5.53 eV (8.9% of the mean size) in rev-vdW-DF2, 4.46 (7.1%) in r²SCAN+rVV10, 5.67 (9.1%) in optB88-vdW and 4.88 (7.8%) in RPBE. So rev-vdW-DF2 missed our pass mark (the same).", "Against 15 barriers of small molecules on Ru, Rh, Ir and NiAl, derived from measurements (three are those of functionals that match molecular beams, one of them RPBE), the mean absolute error was 0.41 eV (46% of the mean size) in rev-vdW-DF2, 0.50 (55%) in r²SCAN+rVV10, 0.35 (39%) in optB88-vdW and 0.16 (18%) in RPBE. On average rev-vdW-DF2 put the 7 from the gas 0.56 eV (77%) too low, the 5 splittings on the surface 0.29 eV (31%) too low and the 3 recombinations 0.28 eV (22%) too high. In rev-vdW-DF2, 29 differences between them of over 0.2 eV (0.87 on average) were 58% off, and 86% had the right sign. So rev-vdW-DF2 missed our pass mark (0.2 eV and 25%, with differences under 50% off and 85% right in sign). RPBE met it. Trends between faces are barely tested. No measured case had a halogen, a precursor or a large ligand, or was on Mo or a silicide.", "Against 9 binding energies of H, O and small molecules on Ru, Rh and Ir, derived from measurements, the mean absolute error was 0.33 eV (29% of the mean size) in rev-vdW-DF2, 0.49 (43%) in r²SCAN+rVV10, 0.33 (29%) in optB88-vdW and 0.29 (25%) in RPBE. In rev-vdW-DF2, all of them were too strong. RPBE's error is mostly that of NH₃ and two alkanes, which it binds too weakly or not at all. In rev-vdW-DF2, 7 differences between them of over 0.2 eV (0.61 on average) were 25% off, and 100% had the right sign. So rev-vdW-DF2 missed our pass mark (0.2 eV and 25%, with differences under 50% off and 85% right in sign). Trends between faces are barely tested. No measured case had a halogen, a precursor or a large ligand, or was on Mo or a compound."], "this_network": {"fragments": 84, "steps": {"with a saddle": 160, "with no saddle on their lowest proposed path": 2, "with an estimated top": 1, "left out for want of a value": 1}, "layers": 17, "left_out": ["CH3NH2* → CH3* + NH2*"]}, "how_steps_are_given": "Each functional's list is the reaction energy and the barrier (electronic, in eV), and log10 of the rate constant per second at 200, 300 and 400 °C. All are for the bare face, and count from reactants that lie apart, so crowding changes them. A rate is the constant times each reactant's coverage, and a landing's is for one site at its dose's pressure. The bonds and the prefactor are rev-vdW-DF2's, and the prefactor goes with the electronic barrier at 300 °C. The lists of fastest steps rank only scissions, chosen transfers and desorption, and not additions or most other reverse steps, which may be faster.", "cycle": {"simulation": "rev-vdW-DF2's at 350 °C", "outcome": "self-limited growth", "its last cycle's balance for each Co atom, to two figures, without traces but with side reactions, which an endless supply of gas can make huge": "Co(Me-amd)2(g) + 7.9 N2O(g) → Co(s) + 3.7 CO2(g) + 4.1 HCN(g) + 0.27 CO(g) + 6.7 H2(g) + 7.8 N2(g) + 0.3 H2O(g)", "route": "One closed route along that cycle's net flows, for one unit of Co. Others run beside it, so its net reaction needn't be the balance.", "net": {"reaction": "Co(Me-amd)2(g) + 8 N2O(g) → Co(s) + 4 CO2(g) + 4 HCN(g) + 7 H2(g) + 8 N2(g)", "electronic energy, and free energy at 200, 300 and 400 °C with each gas at 1 bar, in eV": {"rev-vdW-DF2": [-11.48, -22.59, -24.47, -26.39], "r²SCAN+rVV10": [-11.38, -22.48, -24.37, -26.29], "optB88-vdW": [-12.47, -23.57, -25.46, -27.38], "RPBE": [-13.41, -24.52, -26.41, -28.32]}, "agreement": "The functionals agree on the sign at 300 °C, where they differ by up to 2.04 eV, or 8% of its mean size.", "by_other_methods": {"about": "Enthalpy at 298 K, partly from measurement. The gases and the solid's free atoms are in each method, in Gaussians, with rev-vdW-DF2's vibrations. The atoms condense by their elements' measured enthalpies of sublimation (CRC Handbook, 2000), and a compound forms from its elements in rev-vdW-DF2. It has no spin–orbit coupling, whose lowering of a heavy atom would put deposition further downhill. No rate or simulation uses it. Against the tabulated enthalpies of 12 reductions of gaseous halides and oxides by H₂, the mean absolute error was 0.46 eV (20% of the mean size) in ωB97M-V, 0.55 (23%) in ωB97M(2) and 0.35 (15%) in CCSD(T). So ωB97M-V missed our pass mark (0.5 eV and 15%). On the 26 reactions by which the slabs' methods were checked, the mean absolute error was 0.72 eV (21% of the mean size) in ωB97M-V, 0.85 (25%) in ωB97M(2) and 0.32 (9.4%) in CCSD(T). On the 3 that burn ligands, the mean absolute error was 1.68 eV (2.7% of the mean size) in ωB97M-V, 1.68 (2.7%) in ωB97M(2) and 0.32 (2.1%) in CCSD(T) (on the 1 that gave a value). No scored case had Rh or Ir. The double hybrid ωB97M(2) can break down on Ni and Co complexes: it gives 4.0 eV for Ni(CO)4 → Ni + 4 CO, over twice CCSD(T)'s 1.9. No scored case had Co.", "enthalpy_at_25_°C_eV": {"ωB97M-V": -18.92, "ωB97M(2)": -18.86}}}, "doses": [{"dose": "Co(Me-amd)2", "sum": "Co(Me-amd)2(g) → Co(s) + 4 HCN(g) + 7 H2(g) + 4 C*", "steps": [{"step": "Co(Me-amd)2(g) → Co(Me-amd)2*", "rev-vdW-DF2": [-3.46, 0.0, 3.7, 3.7, 3.7], "r²SCAN+rVV10": [-3.56, 0.0, 3.7, 3.7, 3.7], "optB88-vdW": [-3.42, 0.0, 3.7, 3.7, 3.7], "RPBE": [0.11, 0.11, -9.7, -9.4, -9.1]}, {"step": "Co(Me-amd)2* → Co(CH3NC(CH3)NCH2)(Me-amd)* + H*", "rev-vdW-DF2": [-0.06, 0.66, 7.4, 8.3, 9.0], "r²SCAN+rVV10": [0.13, 0.83, 5.5, 6.8, 7.7], "optB88-vdW": [0.06, 0.78, 6.1, 7.3, 8.1], "RPBE": [0.32, 1.0, 3.8, 5.4, 6.5], "bonds_at_the_saddle": "C–H 1.49 Å", "log10_prefactor": 14.2}, {"step": "Co(CH3NC(CH3)NCH2)(Me-amd)* → Co(Me-amd)* + CH3NC(CH3)NCH2*", "rev-vdW-DF2": [0.12, 0.94, 4.4, 6.2, 7.4], "r²SCAN+rVV10": [-0.26, 0.5, 9.1, 10.0, 10.7], "optB88-vdW": [0.0, 0.89, 4.9, 6.6, 7.7], "RPBE": [-0.83, 0.72, 6.8, 8.1, 9.1], "bonds_at_the_saddle": "Co–N 3.36 Å", "log10_prefactor": 14.4}, {"step": "Co(Me-amd)* → Co* + Me-amd*", "rev-vdW-DF2": [0.01, 0.22, 10.8, 11.1, 11.4], "r²SCAN+rVV10": [-0.04, 0.31, 9.8, 10.4, 10.8], "optB88-vdW": [0.03, 0.2, 11.0, 11.3, 11.6], "RPBE": [0.01, 0.17, 11.2, 11.5, 11.7], "bonds_at_the_saddle": "Co–N 2.85 Å", "log10_prefactor": 13.1}, {"step": "Me-amd* → CH3NC(CH3)NCH2* + H*", "rev-vdW-DF2": [-0.08, 0.61, 8.0, 8.9, 9.5], "r²SCAN+rVV10": [0.13, 0.75, 6.4, 7.6, 8.4], "optB88-vdW": [-0.01, 0.71, 6.9, 8.0, 8.8], "RPBE": [0.08, 0.76, 6.4, 7.5, 8.4], "bonds_at_the_saddle": "C–H 1.53 Å", "log10_prefactor": 14.2}, {"step": "CH3NC(CH3)NCH2* → CH3NC(CH3)NCH* + H*", "times": "2", "rev-vdW-DF2": [-0.24, 0.3, 11.1, 11.5, 11.8], "r²SCAN+rVV10": [-0.26, 0.26, 11.6, 11.9, 12.1], "optB88-vdW": [-0.15, 0.42, 9.9, 10.5, 10.9], "RPBE": [-0.13, 0.43, 9.8, 10.4, 10.8], "bonds_at_the_saddle": "C–H 1.58 Å", "log10_prefactor": 14.2}, {"step": "CH3NC(CH3)NCH* → CH3NC(CH3)NC* + H*", "times": "2", "rev-vdW-DF2": [-0.18, 1.0, 3.0, 4.6, 5.7], "r²SCAN+rVV10": [-0.09, 1.31, -0.3, 1.9, 3.4], "optB88-vdW": [-0.19, 1.11, 1.9, 3.7, 4.9], "RPBE": [-0.34, 1.42, -1.4, 0.9, 2.6], "bonds_at_the_saddle": "C–H 1.62 Å", "log10_prefactor": 13.4}, {"step": "CH3NC(CH3)NC* → CH2NC(CH3)NC* + H*", "times": "2", "rev-vdW-DF2": [0.01, 0.74, 5.8, 7.0, 7.8], "r²SCAN+rVV10": [-0.23, 0.78, 5.4, 6.6, 7.5], "optB88-vdW": [0.17, 0.86, 4.5, 5.9, 6.8], "RPBE": [0.43, 0.99, 3.1, 4.7, 5.8], "bonds_at_the_saddle": "C–H 1.54 Å", "log10_prefactor": 13.5}, {"step": "CH2NC(CH3)NC* → CHNC(CH3)NC* + H*", "times": "2", "rev-vdW-DF2": [-0.24, 0.38, 10.2, 10.7, 11.1], "r²SCAN+rVV10": [0.02, 0.54, 8.5, 9.3, 9.9], "optB88-vdW": [-0.21, 0.42, 9.7, 10.3, 10.8], "RPBE": [-0.25, 0.46, 9.3, 10.0, 10.5], "bonds_at_the_saddle": "C–H 1.59 Å", "log10_prefactor": 14.0}, {"step": "CHNC(CH3)NC* → CNC(CH3)NC* + H*", "times": "2", "rev-vdW-DF2": [-0.55, 0.23, 12.5, 12.8, 13.0], "r²SCAN+rVV10": [-0.6, 0.12, 13.0, 13.1, 13.1], "optB88-vdW": [-0.53, 0.27, 12.1, 12.4, 12.7], "RPBE": [-0.7, 0.07, 13.0, 13.1, 13.1], "bonds_at_the_saddle": "C–H 1.39 Å", "log10_prefactor": 14.8}, {"step": "CNC(CH3)NC* → CNC(CH2)NC* + H*", "times": "2", "rev-vdW-DF2": [0.61, 1.38, -1.5, 0.8, 2.4], "r²SCAN+rVV10": [0.6, 1.53, -3.1, -0.5, 1.3], "optB88-vdW": [0.64, 1.55, -3.3, -0.7, 1.1], "RPBE": [0.74, 2.1, -9.2, -5.5, -3.0], "bonds_at_the_saddle": "C–H 1.53 Å", "log10_prefactor": 13.0}, {"step": "CNC(CH2)NC* → CH2CNC* + CN*", "times": "2", "rev-vdW-DF2": [0.28, 1.16, 0.7, 2.7, 4.1], "r²SCAN+rVV10": [0.17, 1.3, -0.8, 1.5, 3.1], "optB88-vdW": [0.38, 1.28, -0.6, 1.7, 3.2], "RPBE": [0.86, 1.76, -5.8, -2.6, -0.4], "bonds_at_the_saddle": "N–C 1.98 Å", "log10_prefactor": 12.9}, {"step": "CH2CNC* → CH2C* + CN*", "times": "2", "rev-vdW-DF2": [-0.82, 0.32, 10.4, 11.0, 11.4], "r²SCAN+rVV10": [-1.02, 0.19, 11.8, 12.2, 12.4], "optB88-vdW": [-0.85, 0.3, 10.6, 11.2, 11.6], "RPBE": [-0.83, 0.27, 11.0, 11.5, 11.8], "bonds_at_the_saddle": "N–C 1.78 Å", "log10_prefactor": 13.9}, {"step": "CH2C* → CHC* + H*", "times": "2", "rev-vdW-DF2": [-0.21, 0.66, 7.3, 8.3, 8.9], "r²SCAN+rVV10": [-0.42, 0.54, 8.5, 9.3, 9.8], "optB88-vdW": [-0.1, 0.79, 5.9, 7.1, 8.0], "RPBE": [-0.03, 0.85, 5.3, 6.6, 7.5], "bonds_at_the_saddle": "C–H 1.37 Å", "log10_prefactor": 14.0}, {"step": "CHC* → CH* + C*", "times": "2", "rev-vdW-DF2": [0.49, 1.36, -1.0, 1.4, 3.2], "r²SCAN+rVV10": [1.23, 1.84, -6.2, -2.9, -0.5], "optB88-vdW": [0.47, 1.36, -1.1, 1.3, 3.1], "RPBE": [0.66, 1.48, -2.4, 0.3, 2.2], "bonds_at_the_saddle": "C–C 1.91 Å", "log10_prefactor": 13.3}, {"step": "CH* → C* + H*", "times": "2", "rev-vdW-DF2": [0.28, 1.03, 3.3, 5.1, 6.3], "r²SCAN+rVV10": [0.4, 1.22, 1.3, 3.4, 4.9], "optB88-vdW": [0.33, 1.09, 2.7, 4.5, 5.9], "RPBE": [0.44, 1.2, 1.6, 3.6, 5.1], "bonds_at_the_saddle": "C–H 1.66 Å", "log10_prefactor": 14.2}, {"step": "CN* + H* → HCN*", "times": "4", "rev-vdW-DF2": [-0.03, 0.89, 4.2, 5.9, 7.0], "r²SCAN+rVV10": [0.04, 1.07, 2.4, 4.3, 5.7], "optB88-vdW": [-0.03, 0.91, 4.0, 5.7, 6.9], "RPBE": [-0.04, 0.91, 4.0, 5.7, 6.9], "bonds_at_the_saddle": "C–H 1.60 Å", "log10_prefactor": 13.7}, {"step": "HCN* → HCN(g)", "times": "4", "rev-vdW-DF2": [1.91, 1.91, -3.1, 0.4, 2.8], "r²SCAN+rVV10": [2.08, 2.08, -4.9, -1.1, 1.5], "optB88-vdW": [1.76, 1.76, -1.4, 1.7, 3.9], "RPBE": [1.01, 1.01, 6.5, 8.3, 9.5], "log10_prefactor": 17.2}, {"step": "2 H* → H2*, with no saddle by assumption", "times": "7", "note": "Many starts of H2* fell apart as they relaxed on the learned potential PET-MAD, so the simulation lets it split and rejoin with no saddle, beside any path that has one. DFT didn't test that.", "reaction_energy_eV": {"rev-vdW-DF2": 0.81, "r²SCAN+rVV10": 0.94, "optB88-vdW": 0.78, "RPBE": 0.78}}, {"step": "H2* → H2(g)", "times": "7", "rev-vdW-DF2": [0.29, 0.29, 11.6, 12.0, 12.3], "r²SCAN+rVV10": [0.34, 0.34, 11.0, 11.6, 11.9], "optB88-vdW": [0.22, 0.22, 12.4, 12.7, 12.9], "RPBE": [0.02, 0.02, 13.0, 13.1, 13.1], "log10_prefactor": 14.6}, {"step": "Co* → Co(s)", "reaction_energy_eV": {"rev-vdW-DF2": -1.03, "r²SCAN+rVV10": -0.95, "optB88-vdW": -0.98, "RPBE": -0.94}}]}, {"dose": "N2O", "sum": "8 N2O(g) + 4 C* → 4 CO2(g) + 8 N2(g)", "steps": [{"step": "N2O(g) → N2O*", "times": "8", "rev-vdW-DF2": [-0.82, 0.0, 5.1, 5.0, 5.0], "r²SCAN+rVV10": [-0.93, 0.0, 5.1, 5.0, 5.0], "optB88-vdW": [-0.82, 0.0, 5.1, 5.0, 5.0], "RPBE": [0.28, 0.28, -1.3, -0.7, -0.3]}, {"step": "N2O* → N2* + O*", "times": "8", "rev-vdW-DF2": [-2.8, 0.04, 12.1, 12.2, 12.2], "r²SCAN+rVV10": [-2.91, 0.0, 12.9, 12.8, 12.8], "optB88-vdW": [-2.91, 0.04, 12.1, 12.2, 12.2], "RPBE": [-3.05, 0.06, 11.8, 12.0, 12.0], "bonds_at_the_saddle": "N–O 1.44 Å", "log10_prefactor": 12.5}, {"step": "N2* → N2(g)", "times": "8", "rev-vdW-DF2": [0.58, 0.58, 9.7, 10.6, 11.2], "r²SCAN+rVV10": [0.59, 0.59, 9.5, 10.5, 11.1], "optB88-vdW": [0.57, 0.57, 9.7, 10.6, 11.2], "RPBE": [0.12, 0.12, 13.0, 13.1, 13.1], "log10_prefactor": 15.7}, {"step": "C* + O* → CO*", "times": "4", "rev-vdW-DF2": [-0.54, 1.74, -5.0, -1.8, 0.5], "r²SCAN+rVV10": [-0.79, 1.6, -3.5, -0.6, 1.5], "optB88-vdW": [-0.55, 1.76, -5.2, -1.9, 0.4], "RPBE": [-0.97, 1.66, -4.1, -1.0, 1.1], "bonds_at_the_saddle": "C–O 1.80 Å", "log10_prefactor": 13.5}, {"step": "CO* + O* → CO2*", "times": "4", "rev-vdW-DF2": [1.2, 1.43, -2.2, 0.5, 2.4], "r²SCAN+rVV10": [1.07, 1.16, 0.7, 2.8, 4.4], "optB88-vdW": [1.15, 1.41, -2.0, 0.6, 2.5], "RPBE": [0.49, 1.3, -0.8, 1.6, 3.3], "bonds_at_the_saddle": "O–C 1.59 Å", "log10_prefactor": 13.0}, {"step": "CO2* → CO2(g)", "times": "4", "rev-vdW-DF2": [0.16, 0.16, 12.5, 12.6, 12.7], "r²SCAN+rVV10": [0.23, 0.23, 11.7, 12.0, 12.1], "optB88-vdW": [0.21, 0.21, 11.9, 12.1, 12.3], "RPBE": [-0.07, 0.0, 13.0, 13.1, 13.1], "log10_prefactor": 14.0}]}]}, "competing_reactions": {"fastest_steps_of_each_reactant_and_ligand": {"Co(Me-amd)2*": [{"step": "Co(Me-amd)2* → Co(CH3NC(CH3)NCH2)(Me-amd)* + H*", "values": "as above"}, {"step": "Co(Me-amd)2* → Co(Me-amd)* + Me-amd*", "rev-vdW-DF2": [0.13, 1.0, 4.1, 5.9, 7.2], "r²SCAN+rVV10": [-0.25, 0.67, 7.6, 8.8, 9.6], "optB88-vdW": [0.07, 0.94, 4.6, 6.4, 7.6], "RPBE": [-0.59, 0.7, 7.3, 8.5, 9.4], "bonds_at_the_saddle": "Co–N 2.70 Å", "log10_prefactor": 14.7}, {"step": "Co(Me-amd)2* + O* → Co(CH3NC(CH3)NCH2)(Me-amd)* + OH*", "rev-vdW-DF2": [0.25, 1.15, 2.7, 4.6, 5.9], "r²SCAN+rVV10": [0.26, 1.0, 4.2, 5.8, 7.0], "optB88-vdW": [0.35, 1.15, 2.6, 4.5, 5.9], "RPBE": [0.57, 1.0, 4.2, 5.9, 7.0], "bonds_at_the_saddle": "C–H 1.47 Å, H–O 1.14 Å", "log10_prefactor": 14.7}, {"step": "Co(Me-amd)2* → Co(Me-amd)2(g)", "rev-vdW-DF2": [3.46, 3.46, -11.6, -5.3, -0.8], "r²SCAN+rVV10": [3.56, 3.56, -12.6, -6.1, -1.6], "optB88-vdW": [3.42, 3.42, -11.2, -4.9, -0.5], "RPBE": [-0.11, 0.0, 13.0, 13.1, 13.1], "log10_prefactor": 25.2}], "N2O*": [{"step": "N2O* → N2* + O*", "values": "as above"}, {"step": "N2O* → NO* + N*", "rev-vdW-DF2": [-1.77, 0.32, 9.4, 10.0, 10.4], "r²SCAN+rVV10": [-1.06, 0.68, 5.6, 6.8, 7.7], "optB88-vdW": [-1.74, 0.32, 9.4, 10.0, 10.4], "RPBE": [-1.63, 0.38, 8.7, 9.4, 9.9], "bonds_at_the_saddle": "N–N 1.75 Å", "log10_prefactor": 12.8}, {"step": "N2O* → N2O(g)", "rev-vdW-DF2": [0.82, 0.82, 7.7, 9.2, 10.2], "r²SCAN+rVV10": [0.93, 0.93, 6.4, 8.2, 9.3], "optB88-vdW": [0.82, 0.82, 7.7, 9.2, 10.2], "RPBE": [-0.28, 0.0, 13.0, 13.1, 13.1], "log10_prefactor": 16.4}], "Me-amd*": [{"step": "Me-amd* → CH3NC(CH3)NCH2* + H*", "values": "as above"}, {"step": "Me-amd* + O* → CH3NC(CH3)NCH2* + OH*", "rev-vdW-DF2": [0.23, 1.25, 1.3, 3.4, 4.8], "r²SCAN+rVV10": [0.25, 1.23, 1.5, 3.5, 5.0], "optB88-vdW": [0.28, 1.32, 0.5, 2.7, 4.3], "RPBE": [0.32, 1.32, 0.5, 2.7, 4.3], "bonds_at_the_saddle": "C–H 1.45 Å, H–O 1.20 Å", "log10_prefactor": 14.3}]}, "the_precursor_alone": {"about": "One dose and purge of the precursor on the clean face at 400 °C, in rev-vdW-DF2's simulation.", "gases_given_off_less_taken_up_per_nm2": {"H2(g)": 25, "HCN(g)": 14, "Co(Me-amd)2(g)": -3.5}, "left_on_each_nm2": {"C*": 14, "C2*": 0.052}, "one_of_its_routes": "Co(Me-amd)2(g) → Co(s) + 4 HCN(g) + 7 H2(g) + 4 C*", "steps": [{"step": "Co(Me-amd)2(g) → Co(Me-amd)2*", "values": "as above"}, {"step": "Co(Me-amd)2* → Co(CH3NC(CH3)NCH2)(Me-amd)* + H*", "values": "as above"}, {"step": "Co(CH3NC(CH3)NCH2)(Me-amd)* → Co(Me-amd)* + CH3NC(CH3)NCH2*", "values": "as above"}, {"step": "Co(Me-amd)* → Co* + Me-amd*", "values": "as above"}, {"step": "Me-amd* → CH3NC(CH3)NCH2* + H*", "values": "as above"}, {"step": "CH3NC(CH3)NCH2* → CH3NC(CH3)NCH* + H*", "times": "2", "values": "as above"}, {"step": "CH3NC(CH3)NCH* → CH3NC(CH3)NC* + H*", "times": "2", "values": "as above"}, {"step": "CH3NC(CH3)NC* → CH2NC(CH3)NC* + H*", "times": "2", "values": "as above"}, {"step": "CH2NC(CH3)NC* → CHNC(CH3)NC* + H*", "times": "2", "values": "as above"}, {"step": "CHNC(CH3)NC* → CNC(CH3)NC* + H*", "times": "2", "values": "as above"}, {"step": "CNC(CH3)NC* → CNC(CH2)NC* + H*", "times": "2", "values": "as above"}, {"step": "CNC(CH2)NC* → CH2CNC* + CN*", "times": "2", "values": "as above"}, {"step": "CH2CNC* → CH2C* + CN*", "times": "2", "values": "as above"}, {"step": "CH2C* → CHC* + H*", "times": "2", "values": "as above"}, {"step": "CHC* → CH* + C*", "times": "2", "values": "as above"}, {"step": "CH* → C* + H*", "times": "2", "values": "as above"}, {"step": "CN* + H* → HCN*", "times": "4", "values": "as above"}, {"step": "HCN* → HCN(g)", "times": "4", "values": "as above"}, {"step": "2 H* → H2*, with no saddle by assumption", "times": "7", "values": "as above"}, {"step": "H2* → H2(g)", "times": "7", "values": "as above"}, {"step": "Co* → Co(s)", "values": "as above"}]}, "by_thermodynamics": {"about": "Each reactant's most favourable overall reaction by itself or with the film, whatever its rate, among the calculated solids and this network's gases, by rev-vdW-DF2's free energy at 300 °C.", "Co(Me-amd)2": {"reaction": "Co(Me-amd)2(g) → Co(s) + 7/2 C(s) + 2 N2(g) + 9/2 CH4(g)", "electronic energy, and free energy at 200, 300 and 400 °C with each gas at 1 bar, in eV": {"rev-vdW-DF2": [-3.82, -7.5, -8.17, -8.82], "r²SCAN+rVV10": [-3.8, -7.48, -8.15, -8.8], "optB88-vdW": [-3.9, -7.58, -8.25, -8.9], "RPBE": [-4.54, -8.22, -8.89, -9.55]}, "agreement": "The functionals agree on the sign at 300 °C, where they differ by up to 0.74 eV, or 9% of its mean size."}, "N2O": {"reaction": "3/4 Co(s) + N2O(g) → 1/4 Co3O4(s) + N2(g)", "electronic energy, and free energy at 200, 300 and 400 °C with each gas at 1 bar, in eV": {"rev-vdW-DF2": [-2.32, -2.25, -2.23, -2.21], "r²SCAN+rVV10": [-2.92, -2.85, -2.83, -2.81], "optB88-vdW": [-2.59, -2.52, -2.5, -2.48], "RPBE": [-1.91, -1.84, -1.82, -1.8]}, "agreement": "The functionals agree on the sign at 300 °C, where they differ by up to 1.01 eV, or 43% of its mean size."}}, "decomposition_in_the_gas": {"method": "Single points in Gaussian bases in our DFT code, on PBE0-D3(BJ) structures, for the single steps that a search with the learned potential OrbMol-v2 found likeliest. Saddles have transition-state theory's rates, and bonds that break without one a ceiling, from rejoining at every collision. The rates are for 10 Pa of the vapour in 100 Pa of N2, and are forward ones alone, so less is lost where the products rejoin. Surfaces, chains and routes of several steps aren't counted, and can be far faster. Against 5 measured rates of silanes' and aluminium alkyls' eliminations at high pressure, the rates were off by a mean factor of 18.1 in ωB97M-V, 19.8 in PBE0-D3(BJ) and 86.0 in r²SCAN-D4. As free-energy barriers, in ωB97M-V, 8 differences between them of over 0.2 eV (0.68 on average) were 29% off, and 100% had the right sign. So ωB97M-V missed our pass mark (tenfold, with differences under 50% off and 85% right in sign). No transition metal's rate was checked, nor the slowing at low pressure. These rates aren't in the simulation.", "Co(Me-amd)2": {"fastest_at_400_°C": "Co(Me-amd)2 → CoH(Me-amd) + CH3NC(CH3)NCH2", "log10 of a ceiling on the calculated channels' forward rate per second at 200, 300 and 400 °C": {"ωB97M-V": [-8.4, -3.3, 0.2], "PBE0-D3(BJ)": [-9.8, -4.4, -0.7], "r²SCAN-D4": [-8.3, -3.6, -0.1], "ωB97M(2)": [-9.2, -4.0, -0.3]}}, "N2O": {"fastest_at_400_°C": "N2O → N2 + O", "doubts": ["Some of these results are doubtful; see the notes after them."], "log10 of a ceiling on the calculated channels' forward rate per second at 200, 300 and 400 °C": {"ωB97M-V": [-8.2, -5.2, -3.2], "PBE0-D3(BJ)": [-12.3, -8.5, -5.9], "r²SCAN-D4": [-14.2, -10.2, -7.3], "ωB97M(2)": [-8.5, -5.5, -3.4], "CCSD(T)": [-7.4, -4.6, -2.6]}, "notes_on_the_results": {"doubts": ["The fastest channel, N2O → N2 + O, needs a change of spin, so its real rate may be lower by many powers of ten."]}}}}, "simulated_growth": {"about": "Simulated every 25 °C. Growth is the metal's atoms a nm² in the last cycle, and counts from 0.15. It's unlimited, as in chemical vapour deposition, if it's over 30 or if a dose of the precursor by itself still deposits over a quarter as much after 200 to 1,900 s of it, on the shared steps, which lack any traps or routes that this cycle's add. That deposit may then still be changing, by tenfold or more. What one reactant deposits otherwise is named at about that share, and etching is a net loss of the metal. Such rates assume an endless supply of gas. Self-limited growth needn't be saturated, since the cycle may clear the residues that stop a reactant by itself. A window is where growth is self-limited, the metal's share of the deposit is within 9 at.% of the film's, the precursor doesn't go on depositing with its residues, and no foreign solid is named. One is named only if it's favoured at the end of every dose (in unlimited growth, of the precursor's), among the elements and the incomplete set of compounds, nearly all binary, that were calculated. The face also has to hold over one atom a nm² of each of its foreign elements, even if only in whole ligands, so a solid may be favoured within a window too. Of several, the one that gains most for each of its atoms is named, though another may be more stable. Where the cycles swing, and no solid passes that test in all of them, one that passes it in over half of them is named. All four functionals put every checked deposition from a halide, a carbonyl or RuO4 too far uphill, by about half of its enthalpy's mean size, so a lack of growth, or etching, may be false even where they agree.", "doubt": "With no Hubbard U, rev-vdW-DF2 forms CoO from its elements with a static energy of -1.58 eV, 32% less in size than r²SCAN+rVV10's -2.33, so it may miss an oxide. The precursor's carbon has no sink in the model's main runs, so any that stays shuts the face, and limits the growth by assumption. A lack of deposition by the precursor alone, or a window's upper end, is therefore no sign that it's stable. In the other limit, if its carbon can also become graphite with no barrier, which may be too easy, the precursor alone first goes on depositing at 250 °C in rev-vdW-DF2. Only bare C atoms and chains become graphite, so any other fragments can jam the face, and delay that by over 100 K. Each functional takes free Co(Me-amd)2 at its own lowest spin, with 1 unpaired electron in rev-vdW-DF2, but 3 in r²SCAN+rVV10. On the face they all began from rev-vdW-DF2's spin, so one that favours another may bind it too weakly, by up to several tenths of an eV. At 225 °C in r²SCAN+rVV10 the cycles don't settle, but swing, and their mean is given. Such swings need the model's uniform layer, and may not be real. Near or below the simulated amounts of C*, DFT's layers rebuild the face or react, so their saturation is unsure, and a real face may go on reacting. Whether rev-vdW-DF2 has a window rests on which adsorbates are assumed to crowd each other.", "rev-vdW-DF2": {"outcomes": {"50 to 200 °C": "no growth of Co, with solid C favoured", "225 to 275 °C": "self-limited growth, with solid C favoured", "300 to 650 °C": "self-limited growth"}, "°C": [100, 150, 200, 250, 300, 350, 400], "Co in a cycle": [0, 0, 0.038, 1.2, 2.3, 4.2, 4.5], "Co from the precursor alone, with no sink for its carbon": [0, 0, 0, 0, 0, 0, 0], "Co from the precursor alone, if its residues can form solids, and its carbon graphite, with no barrier": [0, 0, 0, 0.4, 1.8, 12, 78], "C left in broken ligands by its first dose": [12, 12, 12, 11, 9.8, 14, 14], "at_200_°C_where_the_cycles_give_no_growth": {"left_on_each_nm2": {"O*": 10, "CNC(CH3)NC*": 2.8, "C*": 0.43, "CN*": 0.11}, "most_limiting_step": "CNC(CH2)NC* → CH2CNC* + CN*, in the dose and purge of N2O. Its barrier on the bare face is 1.16 eV. Made ten times faster both ways, it raises the growth a few cycles later from 0.038 to 0.15, the most of 32 tried that pile up no residue. Over the last 20 of 200 more cycles the mean growth is 0.15 with that haste, and 0.038 without."}}, "r²SCAN+rVV10": {"outcomes": {"50 to 75 °C": "no growth of Co, with solid Co3O4 favoured", "100 to 225 °C": "no growth of Co, with solid C favoured", "250 to 300 °C": "self-limited growth, with solid C favoured", "325 °C": "self-limited growth, with solid Co3O4 favoured", "350 to 650 °C": "self-limited growth"}, "°C": [100, 150, 200, 250, 300, 350, 400], "Co in a cycle": [0, 0, 0, 0.21, 1.5, 1.7, 2.8], "Co from the precursor alone, with no sink for its carbon": [0.0061, 0, 0, 0, 0, 0, 0], "Co from the precursor alone, if its residues can form solids, and its carbon graphite, with no barrier": [0.0061, 0, 0, 0.0067, 0.32, 2.2, 9.3], "where_the_layer_swings_from_cycle_to_cycle_so_that_the_last_ones'_mean_is_given": "225 °C", "C left in broken ligands by its first dose": [12, 12, 12, 12, 12, 8.2, 9.5], "at_225_°C_where_the_cycles_give_no_growth": {"left_on_each_nm2": {"O*": 7.1, "CNC(CH3)NC*": 2.3, "CN*": 0.71, "CNC(CH2)NC*": 0.32}}}, "optB88-vdW": {"outcomes": {"50 °C": "no growth of Co, with solid Co3O4 favoured", "75 to 225 °C": "no growth of Co, with solid C favoured", "250 to 275 °C": "self-limited growth, with solid C favoured", "300 °C": "self-limited growth, with solid Co3O4 favoured", "325 to 650 °C": "self-limited growth"}, "°C": [100, 150, 200, 250, 300, 350, 400], "Co in a cycle": [0, 0, 0.0054, 0.36, 1.7, 3.3, 4.6], "Co from the precursor alone, with no sink for its carbon": [0, 0, 0, 0.02, 0, 0, 0], "Co from the precursor alone, if its residues can form solids, and its carbon graphite, with no barrier": [0, 0, 0, 0.052, 0.79, 2.6, 14], "C left in broken ligands by its first dose": [12, 12, 12, 12, 10, 11, 14], "at_225_°C_where_the_cycles_give_no_growth": {"left_on_each_nm2": {"O*": 10, "CNC(CH3)NC*": 2.8, "CNC(CH2)NC*": 0.15, "CN*": 0.13}, "most_limiting_step": "CNC(CH2)NC* → CH2CNC* + CN*, in the dose and purge of N2O. Its barrier on the bare face is 1.28 eV. Made ten times faster both ways, it raises the growth a few cycles later from 0.048 to 0.22, the most of 34 tried that pile up no residue. Over the last 20 of 200 more cycles the mean growth is 0.22 with that haste, and 0.048 without."}}, "RPBE": {"outcomes": {"50 to 650 °C": "no growth of Co"}, "°C": [100, 150, 200, 250, 300, 350, 400], "Co in a cycle": [0, 0, 0, 0, 0, 0, 0], "Co from the precursor alone, with no sink for its carbon": [0, 0, 0, 0, 0, 0, 0], "Co from the precursor alone, if its residues can form solids, and its carbon graphite, with no barrier": [0, 0, 0, 0, 0, 0, 0], "C left in broken ligands by its first dose": [0, 0, 0, 0, 0, 0, 0], "at_400_°C_where_the_cycles_give_no_growth": {"left_on_each_nm2": {"O*": 5.6}}}, "rev-vdW-DF2, if every adsorbate crowds every other": {"50 °C": "no growth of Co, with solid Co3O4 favoured", "75 to 250 °C": "no growth of Co, with solid C favoured", "275 °C": "no growth of Co, with solid Co3O4 favoured", "300 °C": "no growth of Co, with solid C favoured", "325 to 650 °C": "no growth of Co, with solid Co3O4 favoured"}}, "one_simulated_cycle": {"about": "Cycle 14 of rev-vdW-DF2's simulation at 350 °C, on each nm². Only the largest amounts are given.", "doses": [{"dose": "Co(Me-amd)2", "gases_given_off_less_taken_up": {"H2(g)": 28, "HCN(g)": 17, "Co(Me-amd)2(g)": -4.2, "CO2(g)": 2.2, "H2O(g)": 1.3, "CO(g)": 0.9}, "left_after_its_purge": {"C*": 14, "O*": 4.4, "C2*": 0.089}}, {"dose": "N2O", "gases_given_off_less_taken_up": {"N2O(g)": -33, "N2(g)": 33, "CO2(g)": 13, "CO(g)": 0.23, "NO(g)": 0.014}, "left_after_its_purge": {"O*": 11, "CN*": 0.34}}]}, "simulated_window_up_to_400_°C": {"rev-vdW-DF2": "300 to 400 °C", "r²SCAN+rVV10": "350 to 400 °C", "optB88-vdW": "325 to 400 °C", "RPBE": "none", "agreement": "The functionals disagree on whether there is one.", "rev-vdW-DF2, if every adsorbate crowds every other": "none", "rev-vdW-DF2, if the steps whose tops weren't found have no barrier": "300 to 400 °C", "what the precursor's own deposition leaves of each window if its carbon can also become graphite with no barrier": {"rev-vdW-DF2": "none", "r²SCAN+rVV10": "none", "optB88-vdW": "none"}, "caveat": "Within rev-vdW-DF2's window, a long dose of the precursor by itself favours solid C. It might go on decomposing on that solid, which the model can't show, so a real window may end far lower.", "solids_within_a_cycle": "At 350 °C rev-vdW-DF2 favours solid C after Co(Me-amd)2, by 0.81 eV an atom; and Co3O4 after N2O, by 0.19 eV an atom. The model keeps such atoms on top, for another dose to remove, so a real film may be less pure, or that solid.", "self-limited growth, without the window's other conditions": {"rev-vdW-DF2": "225 to 400 °C", "r²SCAN+rVV10": "250 to 400 °C", "optB88-vdW": "250 to 400 °C", "RPBE": "none"}}}